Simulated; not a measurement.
{"formula": "TlSc(SeO4)2", "space_group": "C2/m", "property": "effective masses", "method": {"name": "r²SCAN without spin–orbit coupling or phonons, as the bare bands' conductivity masses, averaged over each edge's carriers at 300 K", "program": "The DFT code and BoltzTraP2 26.3.1", "known_error": "We have no test on bands as narrow as its holes', whose masses depend strongly on the functional, and whose real carriers often hop as small polarons, while in our tests the electrons' masses of 12 semiconductors were 8% off HSE06's."}, "notes": ["A carrier's mass is the harmonic mean over directions.", "The distance to the next band is the least at one k-point, among the states within 0.1 eV of the edge.", "Coordinates of k are in the reciprocal axes of the conventional cell.", "The remaining notes are on the crystal's structure and ground state.", "The gap in r²SCAN is typically 20 to 30% too narrow, by our tests."], "values": {"electron_mass_mₑ": 1.1, "electron_masses_by_direction_mₑ": {"along b": 0.68, "at 8° from a": 1.0, "at 8° from the normal to the ab plane": 3.5}, "electron_density_of_states_mass_mₑ": 1.2, "effective_density_of_conduction_states_at_300_K_per_cm3": 3.4e+19, "conduction_bottom_at": "zone-boundary point k = (1, 0, −0.5)", "distance_to_the_next_conduction_band_eV": 0.99, "hole_mass_mₑ": 3.7, "hole_masses_by_direction_mₑ": {"at 16° from c": 2.5, "along b": 3.4, "at 16° from the normal to the bc plane": 8.6}, "hole_density_of_states_mass_mₑ": 5.0, "effective_density_of_valence_states_at_300_K_per_cm3": 2.8e+20, "valence_top_at": "zone-boundary point k = (0.5, 0.5, −0.5)", "distance_to_the_next_valence_band_eV": 0.31}, "structure": {"cell": {"a": 8.709, "b": 5.572, "c": 8.301, "beta": 94.68}, "sites": [["Tl", "2a", 0, 0, 0], ["Sc", "2c", 0, 0, 0.5], ["Se", "4i", 0.3717, 0, 0.7049], ["O", "4i", 0.2346, 0, 0.5566], ["O", "4i", 0.3119, 0, 0.8841], ["O", "8j", 0.0195, 0.2607, 0.3188]], "relaxed_in": "r²SCAN", "starting_structure": "a calculated one from the Alexandria database"}, "ground_state": {"method": "r²SCAN", "program": "dft", "energy_above_hull_meV_per_atom": 0, "magnetic_order": "none"}, "run_times": {"this_property": ["r²SCAN single point with band energies, 5 runs (12 atoms, 48 k-points): from 7 s (bands at 82 k-points) to 26 s (bands at 320 k-points) on 16 vCPUs (Intel Xeon), summing to 82 s.", "BoltzTraP2, band interpolation and Boltzmann transport (12 atoms, 4 bands, 593 irreducible k-points): 9 s on 4 vCPUs (AMD EPYC).", "Together these used 22 vCPU-minutes."]}}